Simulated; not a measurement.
{"property": "binding energies and charge levels of a defect pair", "host": "β-Ga₂O₃", "formula": "Ga2O3", "space_group": "C2/m", "defect": "Be on a site of Ga next to a vacancy of Ga", "symbol": "Be_Ga–v_Ga", "method": "The defects' values and the gaps are calculated by DFT, and not measured. The main ones are the hybrid HSE06's, with PBE0's and r²SCAN's beside them where those were obtained. The program is the DFT code, a plane-wave PAW code, at 420 eV, with one mean-value k-point in each supercell. In every functional the cell is held at r²SCAN's lattice, and the host's sites and the distances between them are r²SCAN's. At each charge r²SCAN relaxed many starts in the small cell (sites, bonds made or broken, spins and random moves), and the best of those in the main cell. HSE06 then relaxed the best few at the charges that might be stable, with further starts where a carrier might settle on one atom. PBE0, whose gap is wider, relaxed HSE06's lowest states again. Charged cells have Kumagai and Oba's correction (Phys. Rev. B 89, 195205), by our own code, with the static permittivity. Band edges are the perfect crystal's in the same functional, a hybrid's from a coarse mesh plus r²SCAN's change to a fine one, and they aren't shifted to the measured gap. As a check of the size, r²SCAN's lowest structures were relaxed again in the large cell. There is no spin–orbit coupling, dispersion term or vibrational energy. Each run's spin is collinear and fixed. Open shells with no net spin were tried only on dangling bonds in a covalent crystal, or where some moments had turned over by themselves. Holes on separate anions were mostly tried only with parallel spins, so their net spin is undecided.", "known_error": "Against 60 measured levels of pairs, most of them in Si and none a deep one in an oxide, this method's HSE06 missed by 0.09 eV on average and by at most 0.42, so close levels or spins may be in the wrong order, and 14 of the 60 came out metastable or at or beyond a band's edge. Against 18 measured binding energies HSE06 missed by 0.21 eV on average and by at most 0.74, nearly always binding too strongly. Other functionals' values weren't checked against measurements. Levels in wide-gap oxides and nitrides are probably less sure, since they move with the share of exact exchange. The large cell moved about 95% of r²SCAN's levels and bindings by 0.09 eV or less, though it tends to move a layered host's further. Searching 61 defects again, with three times the random moves, found a lower state in HSE06 for 5 of them, by 0.2 to 0.5 eV, and at 7 of 183 stable charges.", "definitions": "The two parts are nearest neighbours of their kinds of site, and an interstitial lies beside its partner or on an atom beside it. A binding energy is the separate parts' energy less the pair's, so it's positive where they attract. At a fixed charge the parts share it in the cheapest way that their counted states allow, which may leave a hole (h⁺) or an electron (e⁻) to the crystal. At a given Fermi level each has its own stable charge, and electrons come and go at that level. A neutral defect is the lowest of its neutral state and its charged ones with their carriers given to the crystal, at the band's edge or self-trapped. Each charge has the lowest sites, shape and spin that were found for it, so a level may join states on unlike sites. Levels are thermodynamic. Stable charges, structures and unlabelled values are HSE06's. A level at or just beyond an edge is of a localised state, and may lie inside the real gap, above all where HSE06's is too narrow. Another functional's values are for the same charges, from its own valence band, and may lie outside its own gap. They're left out where no such state was obtained in it, or its lowest isn't counted. A state isn't counted if a carrier has over 30% of its weight spread on the far half of the atoms, so shallow, hydrogen-like levels are missing, and such a donor or acceptor shows as charged across the gap. Nor is one in which the host breaks down at an extreme charge, by joining its anions with more holes than the parts bring or by further atoms leaving their sites, though most that have a milder charge's shape do count, as do most pairs with v_O at +2. Such states weren't searched in full. A state's energy is its cell's less the perfect cell's, with its electrons exchanged at the valence band's top and no reservoir for its atoms. Its nearest atoms are in Å from its middle. An atom's moment is the spin in its share of the cell, which can be a neighbour's dangling bond's. A small v is a vacancy.", "notes_with_values_in_HSE06_unless_they_name_another_method": ["Some of these results are doubtful; see the notes after them."], "band_gap_eV": {"HSE06": 4.18, "PBE0": 4.9, "r2SCAN": 3.03}, "binding_energies": {"at_fixed_charge": [{"reaction": "Be_Ga(0) + v_Ga(+1) → Be_Ga–v_Ga(+1)", "binding_eV": {"HSE06": 0.65}}, {"reaction": "Be_Ga(-1) + v_Ga(+1) → Be_Ga–v_Ga(0)", "binding_eV": {"HSE06": 0.22, "PBE0": 0.23, "r2SCAN": 0.06, "r2SCAN_in_the_large_cell": 0.07}}, {"reaction": "Be_Ga(-1) + v_Ga(-1) → Be_Ga–v_Ga(-2)", "binding_eV": {"HSE06": -0.09, "PBE0": -0.09, "r2SCAN": -0.11, "r2SCAN_in_the_large_cell": -0.13}}, {"reaction": "Be_Ga(-1) + v_Ga(-2) → Be_Ga–v_Ga(-3)", "binding_eV": {"HSE06": -0.45, "PBE0": -0.44, "r2SCAN": -0.38, "r2SCAN_in_the_large_cell": -0.38}}, {"reaction": "Be_Ga(-1) + v_Ga(-3) → Be_Ga–v_Ga(-4)", "binding_eV": {"HSE06": -0.86, "PBE0": -0.86, "r2SCAN": -0.85, "r2SCAN_in_the_large_cell": -0.83}}], "by_fermi_level_in_HSE06": [{"fermi_level": "the host's own trapped hole's", "reaction": "Be_Ga(+1) + v_Ga(+2) + 2 e⁻ → Be_Ga–v_Ga(+1)", "doubt": "Undecided, since in HSE06 it would move by -1.5 eV with the rearranged states that aren't counted.", "binding_eV": {"HSE06": 0.22}}, {"fermi_level": "mid-gap", "reaction": "Be_Ga(-1) + v_Ga(-2) → Be_Ga–v_Ga(-2) + e⁻", "binding_eV": {"HSE06": -0.12}}, {"fermi_level": "the conduction band's bottom", "reaction": "Be_Ga(-1) + v_Ga(-3) → Be_Ga–v_Ga(-4)", "binding_eV": {"HSE06": -0.86}}], "between_neutral_defects_in_HSE06": {"binding_eV": {"HSE06": 0.72}, "with_their_carriers_in_the_crystal": []}}, "stable_charges_in_HSE06": [1, 0, -2, -3, -4], "charge_transition_levels": [{"transition": "(+1/0)", "above_valence_band_eV": {"HSE06": 1.63}, "below_conduction_band_in_HSE06_eV": 2.56}, {"transition": "(0/-2)", "above_valence_band_eV": {"HSE06": 1.69, "PBE0": 2.08, "r2SCAN": 0.64, "r2SCAN_in_the_large_cell": 0.64}, "below_conduction_band_in_HSE06_eV": 2.49}, {"transition": "(-2/-3)", "above_valence_band_eV": {"HSE06": 2.43, "PBE0": 2.82, "r2SCAN": 1.57, "r2SCAN_in_the_large_cell": 1.53}, "below_conduction_band_in_HSE06_eV": 1.76}, {"transition": "(-3/-4)", "above_valence_band_eV": {"HSE06": 2.54, "PBE0": 2.94, "r2SCAN": 1.72, "r2SCAN_in_the_large_cell": 1.75}, "below_conduction_band_in_HSE06_eV": 1.65}], "levels_of_metastable_charges_between": [{"transition": "(0/-1)", "above_valence_band_eV": {"HSE06": 1.72, "PBE0": 2.12, "r2SCAN": 0.53, "r2SCAN_in_the_large_cell": 0.53}, "below_conduction_band_in_HSE06_eV": 2.46}, {"transition": "(-1/-2)", "above_valence_band_eV": {"HSE06": 1.67, "PBE0": 2.04, "r2SCAN": 0.74, "r2SCAN_in_the_large_cell": 0.75}, "below_conduction_band_in_HSE06_eV": 2.52}], "parts_alone": {"Be_Ga": {"stable_charges_in_HSE06": [1, 0, -1], "charge_transition_levels": [{"transition": "(+1/0)", "above_valence_band_eV": {"HSE06": 0.55, "PBE0": 0.94, "r2SCAN": -0.1, "r2SCAN_in_the_large_cell": -0.08}, "below_conduction_band_in_HSE06_eV": 3.63}, {"transition": "(0/-1)", "above_valence_band_eV": {"HSE06": 1.2, "PBE0": 1.59, "r2SCAN": 0.4, "r2SCAN_in_the_large_cell": 0.39}, "below_conduction_band_in_HSE06_eV": 2.99}]}, "v_Ga": {"stable_charges_in_HSE06": [2, 1, -1, -2, -3], "charge_transition_levels": [{"transition": "(+2/+1)", "above_valence_band_eV": {"HSE06": 0.36, "PBE0": 0.74}, "below_conduction_band_in_HSE06_eV": 3.83}, {"transition": "(+1/-1)", "above_valence_band_eV": {"HSE06": 1.54, "PBE0": 1.92, "r2SCAN": 0.55, "r2SCAN_in_the_large_cell": 0.54}, "below_conduction_band_in_HSE06_eV": 2.64}, {"transition": "(-1/-2)", "above_valence_band_eV": {"HSE06": 2.06, "PBE0": 2.47, "r2SCAN": 1.3, "r2SCAN_in_the_large_cell": 1.28}, "below_conduction_band_in_HSE06_eV": 2.12}, {"transition": "(-2/-3)", "above_valence_band_eV": {"HSE06": 2.13, "PBE0": 2.52, "r2SCAN": 1.25, "r2SCAN_in_the_large_cell": 1.3}, "below_conduction_band_in_HSE06_eV": 2.05}], "levels_of_metastable_charges_between": [{"transition": "(+1/0)", "above_valence_band_eV": {"HSE06": 1.69, "PBE0": 2.08, "r2SCAN": 0.66, "r2SCAN_in_the_large_cell": 0.64}, "below_conduction_band_in_HSE06_eV": 2.49}, {"transition": "(0/-1)", "above_valence_band_eV": {"HSE06": 1.39, "PBE0": 1.76, "r2SCAN": 0.44, "r2SCAN_in_the_large_cell": 0.44}, "below_conduction_band_in_HSE06_eV": 2.8}]}}, "states": [{"method": "HSE06", "charge": 1, "stable_for_fermi_levels_eV": [0.0, 1.63], "net_spin_μB": 1, "structure": "One O lies 0.66 Å from a 4-fold site of Ga, with 2 O at 1.39 to 1.43 Å. One Be lies 0.80 Å from a 6-fold site of Ga, with 3 O at 1.58 to 1.61 Å. A 4-fold site of O is empty, 1.94 Å from the O and 5.24 Å from the Be. Those two atoms are 4.24 Å apart. Its largest moments, in μB, are 0.85 on O.", "energy_eV": {"HSE06": 7482.278}, "of_which_Kumagai_Oba_correction_eV": -0.105, "nearest_atoms": ["O 1.05 0.33 0.76", "Be -2.97 -0.91 0.19", "O 0.01 -0.53 0.40", "O 1.12 0.49 2.17", "O -2.74 0.48 0.89", "O -2.64 -2.29 0.89", "O -4.20 -0.95 -0.84", "Ga 4.01 0.57 -0.21", "Ga 2.10 -1.08 -2.49", "Ga 2.11 2.26 -2.50", "O -0.45 2.13 -0.13", "O 2.31 0.59 -3.43", "O 3.90 -0.83 -1.68", "O 3.89 2.02 -1.68", "O -2.21 0.72 -1.75", "Ga 0.67 -2.28 0.40", "O -2.16 -2.56 -1.75", "Ga -5.65 -0.95 0.34"], "next_state_found": {"method": "HSE06", "higher_by_eV": {"HSE06": 1.1}, "net_spin_μB": 3, "structure": "One Ga lies between the sites, with 6 O at 1.90 to 2.28 Å. One Be lies 0.58 Å from a 6-fold site of Ga, with 4 O at 1.59 to 1.85 Å. A 4-fold site of Ga is empty, 1.86 Å from the Ga and 3.51 Å from the Be. A 4-fold site of Ga is empty, 1.77 Å from the Ga and 3.90 Å from the Be. The two empty sites are 3.62 Å apart. Those two atoms are 3.35 Å apart. Of the host's other atoms, these have drawn together: O–O from 2.96 to 1.29 Å. Of the host's other atoms, these have drawn apart: O–Ga from 2.01 to 2.70 Å and O–Ga from 2.08 to 2.90 Å. Its largest moments, in μB, are 0.86 on O, 0.69 on O, 0.53 on O, 0.43 on O and 0.27 on O."}}, {"method": "HSE06", "charge": 0, "stable_for_fermi_levels_eV": [1.63, 1.69], "net_spin_μB": 0, "structure": "One O lies 0.75 Å from a 4-fold site of Ga, with 2 O at 1.40 to 1.43 Å. One Be lies 0.82 Å from a 6-fold site of Ga, with 3 O at 1.57 to 1.61 Å. A 4-fold site of O is empty, 1.92 Å from the O and 5.26 Å from the Be. Those two atoms are 4.29 Å apart.", "energy_eV": {"HSE06": 7483.905}, "of_which_Kumagai_Oba_correction_eV": 0, "nearest_atoms": ["O 1.10 0.27 0.75", "Be -3.00 -0.88 0.20", "O 0.00 -0.51 0.37", "O 1.08 0.52 2.16", "O -2.81 0.50 0.91", "O -2.65 -2.27 0.88", "O -4.22 -0.93 -0.84", "Ga 3.99 0.61 -0.22", "Ga 2.09 -1.04 -2.49", "Ga 2.08 2.30 -2.50", "O 2.32 0.62 -3.43", "O 3.88 -0.80 -1.68", "O 3.87 2.05 -1.68", "Ga 0.64 -2.25 0.39", "O -0.54 2.15 0.01", "O -2.21 0.72 -1.76", "Ga -5.68 -0.92 0.34", "O -2.18 -2.54 -1.76"], "next_state_found": {"method": "HSE06", "higher_by_eV": {"HSE06": 0.11}, "net_spin_μB": 0, "structure": "One Ga lies between the sites, with 6 O at 1.83 to 2.22 Å. One O lies 0.85 Å from a 4-fold site of Ga, with 2 O at 1.41 to 1.42 Å. One Be lies 0.84 Å from a 6-fold site of Ga, with 3 O at 1.54 to 1.59 Å. A 4-fold site of Ga is empty, 1.45 Å from the Ga, 3.98 Å from the O and 3.02 Å from the Be. A 4-fold site of O is empty, 4.04 Å from the Ga, 1.84 Å from the O and 5.30 Å from the Be. The two empty sites are 5.49 Å apart."}}, {"method": "HSE06", "charge": -1, "stable_for_fermi_levels_eV": null, "net_spin_μB": 1, "structure": "One Ga lies between the sites, with 5 O at 1.87 to 1.99 Å. One Be lies 0.80 Å from a 6-fold site of Ga, with 3 O at 1.54 to 1.61 Å. A 4-fold site of Ga is empty, 1.64 Å from the Ga and 3.00 Å from the Be. A 4-fold site of Ga is empty, 2.00 Å from the Ga and 3.87 Å from the Be. The two empty sites are 3.62 Å apart. Those two atoms are 3.03 Å apart. Of the host's other atoms, these have drawn together: O–O from 2.96 to 1.29 Å. Of the host's other atoms, these have drawn apart: O–Ga from 2.01 to 2.72 Å and O–Ga from 2.08 to 2.91 Å. Its largest moments, in μB, are 0.51 on O and 0.44 on O.", "energy_eV": {"HSE06": 7485.629}, "of_which_Kumagai_Oba_correction_eV": 0.411}, {"method": "HSE06", "charge": -2, "stable_for_fermi_levels_eV": [1.69, 2.43], "net_spin_μB": 2, "structure": "One Be lies on a 4-fold site of Ga, with 4 O at 1.63 to 1.79 Å. One Ga lies between the sites, with 6 O at 1.96 to 2.05 Å. A 4-fold site of Ga is empty, 3.62 Å from the Be and 1.81 Å from the Ga. A 4-fold site of Ga is empty, 5.84 Å from the Be and 1.80 Å from the Ga. The two empty sites are 3.61 Å apart. Those two atoms are 4.50 Å apart. Its largest moments, in μB, are 0.93 on O and 0.93 on O.", "energy_eV": {"HSE06": 7487.294}, "of_which_Kumagai_Oba_correction_eV": 1.049, "nearest_atoms": ["Be -1.53 -0.01 3.01", "Ga 0.50 0.00 -1.00", "O -2.10 0.00 1.49", "O -0.64 -1.38 3.27", "O -0.64 1.37 3.27", "O -2.84 0.00 4.23", "O 0.86 -1.42 -2.31", "O 0.17 1.43 0.30", "O 0.86 1.44 -2.31", "O 0.17 -1.43 0.29", "O 1.75 0.00 2.50", "O -0.71 0.00 -4.53", "O 2.54 0.00 -0.81", "O -1.52 0.00 -1.12"], "next_state_found": {"method": "HSE06", "higher_by_eV": {"HSE06": 0.66}, "net_spin_μB": 0, "structure": "One O lies between the sites, with 1 O at 1.45 Å and 1 Ga at 1.88 Å. One Ga lies between the sites, with 6 O at 1.89 to 2.36 Å. One Be lies 0.78 Å from a 6-fold site of Ga, with 3 O at 1.53 to 1.61 Å. A 4-fold site of Ga is empty, 4.01 Å from the O, 1.85 Å from the Ga and 3.00 Å from the Be. A 4-fold site of Ga is empty, 1.12 Å from the O, 1.78 Å from the Ga and 3.85 Å from the Be. A 3-fold site of O is empty, 1.07 Å from the O, 2.22 Å from the Ga and 2.55 Å from the Be."}}, {"method": "HSE06", "charge": -3, "stable_for_fermi_levels_eV": [2.43, 2.54], "net_spin_μB": 1, "structure": "One Be lies on a 4-fold site of Ga, with 4 O at 1.63 to 1.80 Å. One Ga lies between the sites, with 6 O at 1.96 to 2.07 Å. A 4-fold site of Ga is empty, 3.62 Å from the Be and 1.82 Å from the Ga. A 4-fold site of Ga is empty, 5.84 Å from the Be and 1.79 Å from the Ga. The two empty sites are 3.61 Å apart. Those two atoms are 4.50 Å apart. Its largest moments, in μB, are 0.93 on O.", "energy_eV": {"HSE06": 7489.722}, "of_which_Kumagai_Oba_correction_eV": 1.984, "nearest_atoms": ["Be -1.53 -0.01 3.01", "Ga 0.49 0.00 -1.01", "O -2.11 -0.01 1.49", "O -0.65 1.36 3.27", "O -0.65 -1.39 3.28", "O -2.85 0.00 4.24", "O 0.16 1.42 0.31", "O 0.17 -1.43 0.31", "O 0.88 -1.44 -2.27", "O 0.88 1.46 -2.27", "O 1.76 -0.01 2.51", "O -0.77 0.01 -4.53", "O 2.55 0.00 -0.80", "O -1.52 0.00 -1.12"], "next_state_found": {"method": "HSE06", "higher_by_eV": {"HSE06": 0.14}, "net_spin_μB": 1, "structure": "One Ga lies between the sites, with 6 O at 1.95 to 2.05 Å. One Be lies on a 4-fold site of Ga, with 4 O at 1.63 to 1.83 Å. A 4-fold site of Ga is empty, 1.80 Å from the Ga and 3.58 Å from the Be. A 4-fold site of Ga is empty, 1.81 Å from the Ga and 5.81 Å from the Be. The two empty sites are 3.61 Å apart. Those two atoms are 4.46 Å apart. Its largest moments, in μB, are 0.92 on O."}}, {"method": "HSE06", "charge": -4, "stable_for_fermi_levels_eV": [2.54, 4.18], "net_spin_μB": 0, "structure": "One Ga lies between the sites, with 6 O at 1.92 to 2.03 Å. One Be lies on a 4-fold site of Ga, with 4 O at 1.65 to 1.73 Å. A 4-fold site of Ga is empty, 1.82 Å from the Ga and 5.80 Å from the Be. A 4-fold site of Ga is empty, 1.80 Å from the Ga and 3.57 Å from the Be. The two empty sites are 3.62 Å apart. Those two atoms are 4.46 Å apart.", "energy_eV": {"HSE06": 7492.259}, "of_which_Kumagai_Oba_correction_eV": 3.217, "nearest_atoms": ["Ga -0.01 -0.01 1.11", "Be 0.03 0.02 -3.34", "O 0.90 1.40 -3.10", "O 0.91 -1.36 -3.09", "O -0.41 0.02 -5.01", "O -1.31 0.00 -2.26", "O 0.31 1.46 -0.23", "O 0.30 -1.47 -0.23", "O -0.30 -1.47 2.48", "O -0.29 1.46 2.48", "O 1.79 -0.01 1.82", "O -1.78 0.00 0.38", "O 2.80 0.00 -1.45", "O -2.85 -0.01 3.69"], "next_state_found": {"method": "HSE06", "higher_by_eV": {"HSE06": 0.19}, "net_spin_μB": 0, "structure": "One Ga lies between the sites, with 6 O at 1.87 to 2.22 Å. One Ga lies between the sites, with 6 O at 1.91 to 2.07 Å. One Be lies on a 4-fold site of Ga, with 4 O at 1.65 to 1.73 Å. A 4-fold site of Ga is empty, 2.07 Å from the Ga, 1.88 Å from the Ga and 5.82 Å from the Be. A 4-fold site of Ga is empty, 1.55 Å from the Ga, 4.54 Å from the Ga and 3.59 Å from the Be. A 4-fold site of Ga is empty, 4.71 Å from the Ga and 1.73 Å from the Ga."}}], "search": {"charges_tried": [-6, -5, -4, -3, -2, -1, 0, 1, 2], "r2SCAN_relaxations_in_the_small_cell": 665, "r2SCAN_relaxations_in_the_main_cell": 80, "HSE06_relaxations": 79}, "host_crystal": {"lattice": "relaxed in r²SCAN", "primitive_cell_Å": ["0.0000 3.0389 0.0000", "-1.3883 0.0000 5.6397", "6.1273 -1.5195 0.0024"], "atoms_Å": ["Ga 0.7000 0.0000 1.6630", "Ga 4.0390 1.5195 3.9792", "Ga 3.9246 0.0000 1.0480", "Ga 0.8144 1.5195 4.5941", "O 1.1667 0.0000 3.4363", "O 3.5723 1.5195 2.2059", "O 2.0360 0.0000 0.3591", "O 2.7030 1.5195 5.2830", "O 5.0319 0.0000 4.2674", "O -0.2929 1.5195 1.3748"], "static_permittivity_in_r2SCAN_xx_yy_zz": [10.2, 10.4, 12.2], "supercells": {"small": {"atoms": 80, "nearest_image_Å": 9.5}, "main": {"atoms": 170, "nearest_image_Å": 12.6, "matrix": [[-2, -2, -1], [-4, 1, 0], [1, -1, -2]], "k_point": [0.23, -0.188, -0.083]}, "large": {"atoms": 340, "nearest_image_Å": 16.3}}}, "notes_on_the_results": {"notes_with_values_in_HSE06_unless_they_name_another_method": ["Be_Ga–v_Ga(+1) is metastable: in r²SCAN the same atoms are 0.42 eV lower as another defect, which isn't counted and wasn't itself searched. There: One O lies 0.48 Å from a 4-fold site of Ga, with 2 O at 1.35 to 1.42 Å. One Be lies 0.80 Å from a 6-fold site of Ga, with 3 O at 1.58 to 1.61 Å. A 4-fold site of O is empty, 1.99 Å from the O and 5.25 Å from the Be. Those two atoms are 4.06 Å apart. Its largest moments, in μB, are 0.37 on O, 0.30 on O, 0.12 on O and 0.11 on O.", "Be_Ga–v_Ga(+1) wasn't searched in full, and its shape wasn't carried to further charges.", "Be_Ga–v_Ga(0) is metastable: in r²SCAN the same atoms are 0.50 eV lower as another defect, which isn't counted and wasn't itself searched. There: One O lies 0.84 Å from a 4-fold site of Ga, with 2 O at 1.46 Å. One Be lies on a 4-fold site of Ga, with 4 O at 1.63 to 1.85 Å. A 3-fold site of O is empty, 1.67 Å from the O and 5.37 Å from the Be. Those two atoms are 3.88 Å apart.", "Be_Ga–v_Ga(-4) has a charge correction of 3.2 eV, so its energy is less sure.", "Be_Ga–v_Ga(-4) fits a point charge poorly, so its correction may be off by 0.2 eV, by a rough estimate.", "In r²SCAN, at some Fermi levels, the atoms of Be_Ga–v_Ga are lower as another defect of charge +1, which isn't counted. There: One O lies 0.48 Å from a 4-fold site of Ga, with 2 O at 1.35 to 1.42 Å. One Be lies 0.80 Å from a 6-fold site of Ga, with 3 O at 1.58 to 1.61 Å. A 4-fold site of O is empty, 1.99 Å from the O and 5.25 Å from the Be. Those two atoms are 4.06 Å apart. Its largest moments, in μB, are 0.37 on O, 0.30 on O, 0.12 on O and 0.11 on O.", "Be_Ga(+2) has a state in which atoms of the host have joined or left their sites to take the further holes, which isn't counted. It would lie under the less positive charges for a Fermi level below 0.79 eV.", "v_Ga(+2) is metastable: in r²SCAN the same atoms are 1.02 eV lower as another defect, which isn't counted and wasn't itself searched. There: One O lies 0.50 Å from a 4-fold site of Ga, with 2 O at 1.31 to 1.42 Å. A 3-fold site of O is empty, 1.91 Å from the O. Of the host's other atoms, these have drawn together: Ga–O from 3.29 to 2.23 Å. Its largest moments, in μB, are 0.39 on O, 0.32 on O, 0.11 on O and 0.10 on O.", "v_Ga(+2) has another spin within 0.1 eV, so its spin is undecided.", "v_Ga(+2) has more bonds between the host's anions than at -3, so its further holes may be held by the rearranged host as much as by the defect.", "v_Ga(+1) is metastable: in r²SCAN the same atoms are 0.23 eV lower as another defect, which isn't counted and wasn't itself searched. There: One O lies 0.60 Å from a 4-fold site of Ga, with 1 O at 1.26 Å. A 3-fold site of O is empty, 1.71 Å from the O. Its largest moments, in μB, are 1.00 on O, 0.52 on O and 0.28 on O.", "v_Ga(+1) has more bonds between the host's anions than at -3, so its further holes may be held by the rearranged host as much as by the defect.", "v_Ga(-2) has more of the host's atoms off their sites than at -3, so its further carriers may be held by the rearranged host as much as by the defect.", "In r²SCAN, at some Fermi levels, the atoms of v_Ga are lower as another defect of charge +2, which isn't counted. There: One O lies 0.50 Å from a 4-fold site of Ga, with 2 O at 1.31 to 1.42 Å. A 3-fold site of O is empty, 1.91 Å from the O. Of the host's other atoms, these have drawn together: Ga–O from 3.29 to 2.23 Å. Its largest moments, in μB, are 0.39 on O, 0.32 on O, 0.11 on O and 0.10 on O.", "v_Ga(+2) has a state in which atoms of the host have joined or left their sites to take the further holes, which isn't counted. It would lie under the less positive charges for a Fermi level below 1.06 eV. The state that is given lies 0.71 eV above it.", "In HSE06 the host traps a hole by itself, 0.24 eV from the band's edge, so a further one that a defect holds no more than 0.05 eV deeper isn't counted."]}, "run_times": ["search of many r²SCAN relaxations, four at a time, in the small cell, 13 runs (79 to 80 atoms): 497 to 3,541 s each on 16 vCPUs (AMD EPYC, Intel Xeon).", "r²SCAN relaxation, in the main cell, 81 runs: 52 to 613 s each on 8 vCPUs (AMD EPYC, Intel Xeon).", "HSE06 band edges, in the primitive cell (10 atoms): 16 s on 32 vCPUs (AMD EPYC).", "r²SCAN band edges, in the primitive cell, 2 runs (10 atoms): 4 to 44 s each on 32 vCPUs (AMD EPYC).", "HSE06 relaxation, in the main cell, 80 runs: 6 to 33 s each on one H100.", "r²SCAN relaxation, in the large cell: 58 s on 32 vCPUs (AMD EPYC).", "r²SCAN relaxation, in the large cell, 7 runs: 7 to 16 s each on one H100.", "PBE0 relaxation, in the main cell, 8 runs: 6 to 11 s each on one H100.", "PBE0 band edges, in the primitive cell (10 atoms): 13 s on 32 vCPUs (AMD EPYC)."]}